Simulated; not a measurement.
{"formula": "Y3NiSi3", "space_group": "C2/m", "property": "relaxed structure and formation energy", "method": {"name": "r²SCAN", "program": "dft", "known_error": "On alloys and other crystals with few anions or none in our tests, it missed measured formation enthalpies by 0.05 eV per atom and volumes by 1.5% on average. Its competing phases and elements may have used any of our builds. Put on one zero, their energies agreed within 0.13 meV per atom in nine of ten, but about one magnetic run in fifty ended in another state."}, "notes": ["A learned potential took the relaxation's first steps, and DFT finished it. No distortion of lower symmetry was looked for, except any that an order of spins or orbitals brings, so the crystal may be unstable against one.", "The hull is built from a list of measured and predicted phases of these elements, in the same method. Most of those were relaxed by a learned potential and then loosely by DFT, which in a few left the potential's cell as it was.", "In our tests the cohesive energies of 22 transition metals missed by 0.4 eV per atom on average, and a compound carries its elements' errors in proportion.", "The states at the Fermi level are averaged over about 0.1 eV.", "A label such as Y1 counts that element's sites, in the structure's order.", "The formation energy is relative to hcp Y (ferromagnetic in r²SCAN, unlike the real metal; the moments lower that metal by about 40 meV per Y atom), ferromagnetic fcc Ni and diamond Si."], "caution": "Some of these results are doubtful; see the notes after them.", "structure": {"cell": {"a": 10.375, "b": 4.192, "c": 13.579, "beta": 110.75}, "sites": [["Y", "4i", 0.0309, 0, 0.3813], ["Y", "4i", 0.1017, 0, 0.9215], ["Y", "4i", 0.2485, 0, 0.228], ["Ni", "4i", 0.2521, 0, 0.5988], ["Si", "4i", 0.3575, 0, 0.4576], ["Si", "4i", 0.3868, 0, 0.9233], ["Si", "4i", 0.4505, 0, 0.763]], "relaxed_in": "r²SCAN", "before_relaxation": {"source": "a calculated one from the Open Quantum Materials Database", "space_group": "C2/m", "cell": {"a": 10.374, "b": 4.193, "c": 13.555, "beta": 110.62}, "sites": [["Y", "4i", 0.0279, 0, 0.38], ["Y", "4i", 0.1032, 0, 0.9219], ["Y", "4i", 0.2447, 0, 0.2278], ["Ni", "4i", 0.2548, 0, 0.5954], ["Si", "4i", 0.3632, 0, 0.4565], ["Si", "4i", 0.3876, 0, 0.9238], ["Si", "4i", 0.4557, 0, 0.7642]]}}, "values": {"formation_energy_eV_per_atom": -0.866, "energy_above_hull_meV_per_atom": 31, "cohesive_energy_eV_per_atom": 5.3, "band_gap_eV": 0.0, "states_at_fermi_level_per_eV_per_atom": 0.58, "unenhanced_sommerfeld_coefficient_mJ_per_K2_per_mol_of_atoms": 1.37, "density_g_per_cm3": 4.93, "volume_Å3_per_atom": 19.72, "magnetic_order": "ferromagnetic", "kind_of_order_is_decided_in_this_method": false, "net_moment_μB_per_formula_unit": 0.24, "dimensions_of_bonding": 3, "is_polar": false, "nearest_neighbours_Å": {"Ni–Si": 2.38, "Si–Si": 2.49, "Y–Si": 2.92}, "neighbours": {"Y1": "7 Si (2 at 2.92, 2 at 2.95 and 3 at 3.17 Å), 4 Ni (2 at 3.02, 1 at 3.03 and 1 at 3.04 Å) and 4 Y (1 at 3.50, 1 at 3.57 and 2 at 3.60 Å)", "Y2": "7 Si at 2.94 to 3.07 Å and 6 Y at 3.48 to 3.71 Å", "Y3": "6 Si (3 at 2.92, 2 at 2.97 and 1 at 3.08 Å), 2 Ni at 3.15 Å and 6 Y at 3.48 to 3.63 Å", "Ni": "4 Si (2 at 2.38, 1 at 2.44 and 1 at 2.52 Å) and 6 Y at 3.02 to 3.15 Å", "Si1": "3 Ni (2 at 2.38 and 1 at 2.52 Å), 1 Si at 2.77 Å and 6 Y (1 at 2.92, 2 at 2.95 and 3 at 3.17 Å)", "Si2": "2 Si at 2.49 and 2.53 Å (105° apart) and 7 Y at 2.92 to 3.07 Å", "Si3": "1 Ni at 2.44 Å, 1 Si at 2.49 Å (Ni–Si–Si 114°) and 7 Y at 2.92 to 3.08 Å"}, "shortest_distances_of_other_pairs_Å": {"Ni–Ni": 3.39}, "lowest_mixture_of_other_formulas": [{"formula": "YSi", "space_group": "Cmcm", "share_of_atoms": 0.571, "formation_energy_eV_per_atom": -0.9, "structure_is_from": "the Materials Project"}, {"formula": "YNiSi", "space_group": "I4_1md", "share_of_atoms": 0.429, "formation_energy_eV_per_atom": -0.839, "structure_is_by_analogy": true}], "energy_above_that_mixture_meV_per_atom": 8}, "notes_on_the_results": {"notes": ["The crystal lies 31 meV per atom above another structure of this formula, one from our own calculations in space group C2/m too but with its atoms arranged differently. That structure has a formation energy of −0.897 eV per atom and 20.3 Å³ per atom, and is listed with 14 atoms in its primitive cell. On its own mesh of k-points, that structure's gap is zero in r²SCAN.", "The relaxed crystal is itself among the listed phases, one built by analogy with a form of Er₃NiSi₃.", "The magnetic order is undecided, since a rougher run with opposed spins, which are slight within the atomic spheres, ended near or below parallel spins and wasn't followed up. DFT often gives a metal weak moments that the real one lacks, so this one's may not be real."]}, "run_times": {"relaxation_and_ground_state": ["The learned potential PET-OMat, first guess at the structure, which DFT may not use (14 atoms): 10 s on 4 vCPUs (AMD EPYC).", "r²SCAN single point, 2 runs (14 atoms): 17 s (36 k-points, spin-polarised) and 19 s (144 k-points, light settings) on 4 vCPUs (AMD EPYC).", "r²SCAN single point, 9 runs (spin-polarised): from 12 s (14 atoms, 144 k-points, light settings) to 47 s (28 atoms, 80 k-points, light settings) on 16 vCPUs (AMD EPYC), summing to 4.0 min.", "r²SCAN relaxation (14 atoms, 144 k-points, spin-polarised, 5 steps): 37 s on 16 vCPUs (AMD EPYC).", "r²SCAN single point with band energies (14 atoms, 400 k-points, bands at 236 k-points, spin-polarised): 71 s on 16 vCPUs (AMD EPYC).", "Together these used 96 vCPU-minutes."]}}